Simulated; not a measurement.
{"formula": "CePdIn2", "space_group": "Cmcm", "property": "electric field gradients and quadrupole couplings", "method": {"name": "r²SCAN", "program": "our DFT code", "known_error": "These runs use our DFT code's usual PAW data, as the ground state did."}, "notes": ["The gradients are for atoms at rest. Vzz is the tensor's principal value of largest size. A coupling is the size of eQVzz/h, for the isotope's tabulated quadrupole moment Q (Stone, IAEA, INDC(NDS)-0833, 2021).", "Spin–orbit coupling is left out, which can move the gradients at and beside Ce and In. In our tests it moved some heavy elements' by next to nothing, and Bi's in Bi₂Se₃ by over half.", "The gradients are those of the magnetic state, whose order, uneven filling of the orbitals or slight distortion can give a site a gradient or an asymmetry that the structure's symmetry forbids. Where it makes a site's atoms differ, the largest is given. An NQR line leaves out the hyperfine field of that order, which would split it.", "The remaining notes are on the crystal's structure and ground state.", "r²SCAN leaves the 4f electron of trivalent Ce at the Fermi level, which can make an insulator a metal. A partly filled 4f shell has several states in r²SCAN, and a calculation can end in one that is up to 0.1 eV per atom above the lowest.", "r²SCAN can give a metal moments that are too large, or that the real one lacks, and can choose the wrong order."], "caution": "Some of these results are doubtful; see the notes after them.", "structure": {"cell": {"a": 4.666, "b": 10.686, "c": 7.478}, "sites": [["Ce", "4c", 0, 0.079, 0.25], ["Pd", "4c", 0, 0.7952, 0.25], ["In", "8f", 0, 0.3617, 0.0504]], "relaxed_in": "r²SCAN", "starting_structure": "a calculated one from the Materials Project"}, "values": {"sites": {"Ce": {"Vzz_1e21_V_per_m2": null}, "Pd": {"Vzz_1e21_V_per_m2": -4.36, "asymmetry": 0.88, "isotope": "105Pd", "quadrupole_coupling_size_MHz": 69.5, "highest_NQR_line_MHz": 18.8}, "In": {"Vzz_1e21_V_per_m2": 7.36, "asymmetry": 0.21, "Vzz_axis": "along b", "isotope": "115In", "quadrupole_coupling_size_MHz": 137, "highest_NQR_line_MHz": 22.8}}}, "ground_state": {"method": "r²SCAN", "program": "our DFT code", "energy_above_hull_meV_per_atom": 0, "magnetic_order": "ferromagnetic", "kind_of_order_is_decided_in_this_method": false}, "notes_on_the_results": {"notes": ["In 10²¹ V/m², Vzz comes out as +8.33 (asymmetry 0.07) at Ce. That isn't given as a value, since the f shell may be partly filled, and this calculation can't be relied on for which of its orbitals are filled.", "By Löwdin's projections in our DFT code, In's p orbital along the axis of Vzz holds 0.68 electrons, and the two across it 0.77 each on average. These counts move charge from anions to cations, so they compare only between sites with like neighbours, and to about 0.03 electron. In our tests an imbalance of under 0.2 electron followed the gradient poorly.", "The gradient at Pd is what is left of large parts that cancel. In our repeats of gradients over 0.3 × 10²¹ V/m² that passed our other checks, our DFT code's and VASP's sizes differed by over a quarter at 3 of 36 sites of Pd.", "At Pd, a coarser mesh of k-points may change the gradient by up to a quarter, or by 0.04 × 10²¹ V/m² where it is small.", "Where the asymmetry is near 1, Vzz's sign and axis say little.", "The remaining notes are on the crystal's structure and ground state.", "Learned potentials relaxed some other structures of this formula and put them higher, and DFT didn't calculate them, so one may still be lower.", "The magnetic order is undecided, since the lowest states are too close to rank with confidence.", "The magnetic order is in doubt, since the runs that ranked the orders may have filled the orbitals differently."]}, "run_times": {"this_property": ["Our DFT code, r²SCAN single point with electric field gradients, 3 runs (8 atoms, 2,240 k-points, spin-polarised): 2.1 to 2.6 min each on 16 vCPUs (Intel Xeon), summing to 6.8 min.", "Our DFT code, r²SCAN search for the lowest filling of the orbitals with electric field gradients (8 atoms, 2,240 k-points, spin-polarised): 8.1 min on 16 vCPUs (Intel Xeon).", "Our DFT code, r²SCAN single point with electric field gradients on a coarser k-mesh as a check, 3 runs (8 atoms, 1,120 k-points, spin-polarised): 74 s to 2.4 min each on 16 vCPUs (Intel Xeon), summing to 5.5 min.", "Our DFT code, r²SCAN search for the lowest filling of the orbitals with electric field gradients on a coarser k-mesh as a check (8 atoms, 1,120 k-points, spin-polarised): 5.3 min on 16 vCPUs (Intel Xeon).", "Our DFT code, r²SCAN single point (8 atoms, 540 k-points, spin-polarised): 91 s on 16 vCPUs (AMD EPYC).", "Together these used 7.2 vCPU-hours."]}}